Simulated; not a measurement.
{"property": "migration barrier, by several methods", "host": "SiC", "host_structure": "4H", "defect": "interstitial Li", "charge": 1, "unpaired_electrons": 0, "definition": "The highest point of the lowest path that was found on which the guest can travel without end in at least one direction, counted from the defect's lowest form (a form is a relaxed local minimum), at a fixed charge and spin. As for diffusion in equilibrium, the path needn't pass through that form, though a guest that starts there has to get out of it first. The guest may take a host atom's site while that atom stays beside it (within 3.3 Å for the lowest form, unless the path has a lower one, and about 4.7 Å on the way, or 0.3 Å more in the larger cell). It leaves out the energy to form the defect, and any trapping at others. That path is r²SCAN's, for travel within the (0 0 1) plane. Only this charge was tried. It needn't be the stable one at a given Fermi level.", "in_every_method": "The structures are r²SCAN's, in fixed supercells on the host's r²SCAN lattice, and the other methods' values are at those. A method shares the doubts of those that it builds on. There is no zero-point, thermal or spin–orbit term, and the two functionals have no added dispersion term. The values are for supercells with no spin polarisation, and a state with opposite moments on two parts of the defect can be lower. A charged cell has a uniform background, and no correction, which would nearly cancel in a barrier.", "check_against_measurements": "Only the two functionals were set against measurements of anything like this defect. The search can miss a lower form or path, which no later method would mend, and a measured barrier can include trapping or be along a harder direction.", "methods": [{"method": "r²SCAN", "program": "dft", "how": "Plane-wave PAW DFT, on the host's r²SCAN lattice, with the supercell fixed and all atoms free. Forms were relaxed from many starts and joined by climbing-image elastic bands, in r²SCAN at 420 eV, in 96 sites with one mean-value k-point. The search then went on from its low forms and hops in 400 sites with one mean-value k-point. In all it took 79 relaxations and 41 bands in r²SCAN. r²SCAN's barrier is from single points on the deciding structures, at 520 eV with 2×2×2 k-points. Those runs were made earlier, and aren't among the times below.", "known_error": "It missed 10 loosely measured barriers of interstitials, most in nitrides, by 0.43 eV on average (at worst 1.15 too low).", "barrier_eV": 2.01}, {"method": "HSE06", "program": "dft", "how": "r²SCAN's value, plus the change from r²SCAN to HSE06 in self-consistent single points, in 96 sites at 520 eV with one mean-value k-point.", "known_error": "With its own structures it did about as well as r²SCAN on those.", "barrier_eV": 1.99}, {"method": "RPA+ on r²SCAN's orbitals", "program": "dft", "how": "r²SCAN's value, plus the change from r²SCAN to exact exchange with random-phase correlation and a local short-range correction, evaluated once on r²SCAN's orbitals. That is for the whole cell of 96 sites at 500 eV, without the cores' correlation, at the one k-point (½, ½, 0).", "known_error": "It wasn't checked on this sort of defect, and was no nearer than r²SCAN to other guests' measured barriers. Another k-point moved its change by up to 0.24 eV in a test with a small gap, and by 0.03 or less in four others.", "barrier_eV": 2.01, "each_run_with_its_scf": ["9.9 minutes on 32 vCPUs, with 17 GiB", "11.7 minutes on 32 vCPUs, with 17 GiB"]}, {"method": "RPA+ on HSE06's orbitals", "program": "dft", "how": "HSE06's value, plus the change from HSE06 to exact exchange with random-phase correlation and a local short-range correction, evaluated once on HSE06's orbitals. That is for the whole cell of 96 sites at 500 eV, without the cores' correlation, at the one k-point (½, ½, 0).", "known_error": "It wasn't checked on this sort of defect, and was no nearer than r²SCAN to other guests' measured barriers. Other k-points moved its change by up to 0.05 eV in five hops in Si and Ge.", "barrier_eV": 2.01, "each_run_with_its_scf": ["11.4 minutes on 32 vCPUs, with 21 GiB", "11.4 minutes on 32 vCPUs, with 21 GiB"]}, {"method": "CCSD(T) embedded in RPA+", "program": "dft", "how": "The value in RPA+ on HSE06's orbitals, plus the change when coupled cluster with singles, doubles and perturbative triples replaces it for 58 electrons on and around 1 Li, 7 C and 7 Si, in the same cell and at the same k-point. It keeps about 8 to 11 virtual natural orbitals for each occupied one, with an MP2 correction for more. The rest of the crystal stays in RPA+.", "known_error": "It wasn't checked on this sort of defect, and was no nearer than r²SCAN to other guests' measured barriers. A larger region or more virtual orbitals moved it by up to 0.03 eV in five simple closed-shell hops.", "barrier_eV": 2.03, "each_run_with_its_scf_and_rpa": ["44.0 minutes on 32 vCPUs, with 38 GiB", "38.5 minutes on 32 vCPUs, with 38 GiB"]}], "warnings_in_those_runs": {"correlation_precision": "With these settings, the correlated method runs partly below double precision."}, "structures": {"about": "r²SCAN's places in the smaller cell, in Å, of the atoms near the change, at the minimum and then at the saddle, where like atoms are paired by nearness. The saddle needn't lie beside the minimum, so the arrows needn't show a single hop, and an atom's periodic image may be nearer to the guest than the place that is shown. A star marks CCSD(T)'s region.", "unit_cell_ang": [[3.078, 0.0, 0.0], [-1.539, 2.665, 0.0], [0.0, 0.0, 10.077]], "supercell_ang": [[0.0, 0.0, 10.077], [0.0, 10.661, 0.0], [-9.233, -5.33, 0.0]], "atoms": ["Li* 0.00 0.00 0.00 → 0.00 1.06 -0.37", "C* 1.54 0.89 0.63 → 1.55 0.90 0.63", "C* -1.54 0.89 0.63 → -1.56 0.90 0.63", "C* 0.00 0.00 -1.89 → 0.00 0.01 -1.90", "C* 0.00 -1.78 0.63 → 0.00 -1.76 0.62", "Si* 0.00 1.85 1.31 → 0.00 1.86 1.44", "Si* 1.60 0.92 -1.31 → 1.71 0.87 -1.36", "Si* -1.60 0.92 -1.31 → -1.71 0.87 -1.36", "Si* 1.60 -0.92 1.31 → 1.55 -0.89 1.26", "Si* 0.00 -1.84 -1.31 → 0.00 -1.78 -1.27", "Si* -1.60 -0.92 1.31 → -1.55 -0.89 1.26", "Si* 0.00 3.56 -1.26 → 0.00 3.55 -1.26", "C* -1.54 2.68 -1.89 → -1.55 2.66 -1.89", "C* 1.54 2.68 -1.89 → 1.55 2.66 -1.89", "C* 0.00 3.57 0.63 → 0.00 3.55 0.65"]}, "run_times": ["r²SCAN single point, in the DFT code, 2 runs (97 atoms): 6 to 9 s each on 16 vCPUs (AMD EPYC).", "HSE06 single point, in the DFT code, 2 runs (97 atoms): 27 s each on 16 vCPUs (AMD EPYC).", "RPA+ single point on r²SCAN's orbitals, in the DFT code, 2 runs (97 atoms): 597 to 702 s each on 32 vCPUs (AMD EPYC).", "RPA+ single point on HSE06's orbitals, in the DFT code, 2 runs (97 atoms): 685 to 686 s each on 32 vCPUs (AMD EPYC).", "CCSD(T) within RPA+ single point on HSE06's orbitals, in the DFT code, 2 runs (97 atoms): 2,311 to 2,642 s each on 32 vCPUs (AMD EPYC, Intel Xeon)."]}